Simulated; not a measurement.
{"formula": "CaYZn2Al2", "space_group": "P-3m1", "property": "plasma frequency and Fermi velocity", "method": {"name": "r²SCAN", "program": "The DFT code and BoltzTraP2 26.3.1", "known_error": "In our tests on 28 metals, its plasma frequencies missed the measured ones by 13% in the median and were mostly too high, most of all in the magnets Fe and FeSn, at 1.7 and 2.6 times the measured."}, "notes": ["BoltzTraP2 interpolated the bands from 523 irreducible k-points. The sums over the Fermi surface are at 300 K, without spin–orbit coupling. The plasma frequency is Drude's, unscreened. All electrons are taken to have one mean free path λ, which isn't calculated. Correlations that make electrons heavier are left out."], "values": {"plasma_frequency_eV": 4.11, "rms_fermi_velocity_1e5_m_per_s": 5.9, "resistivity_times_mean_free_path_1e-16_ohm_m2": 17.9, "lowest_plasma_frequency_eV": 4.1, "highest_plasma_frequency_eV": 4.13, "resistivity_times_mean_free_path_along_best_axis_1e-16_ohm_m2": 17.0, "resistivity_times_mean_free_path_along_worst_axis_1e-16_ohm_m2": 18.4}, "structure": {"cell": {"a": 4.499, "c": 7.366}, "sites": [["Ca", "1a", 0, 0, 0], ["Y", "1b", 0, 0, 0.5], ["Zn", "2d", "1/3", "2/3", 0.2823], ["Al", "2d", "1/3", "2/3", 0.7206]], "relaxed_in": "r²SCAN", "starting_structure": "a calculated one from the Alexandria database"}, "ground_state": {"method": "r²SCAN", "program": "dft", "energy_above_hull_meV_per_atom": 24, "magnetic_order": "none"}, "notes_on_the_results": {"notes": ["The plasma frequency is 4.10 eV in the ab plane and 4.13 along c, with a root mean square of 4.11. On their own k-mesh, these sums have 0.40 states per eV and atom at the Fermi level.", "The resistivity times λ is 18.4 × 10⁻¹⁶ Ω m² in the ab plane and 17.0 along c, with a harmonic mean of 17.9."]}, "run_times": {"this_property": ["r²SCAN single point with band energies, 2 runs (6 atoms, 450 k-points): 11 s (bands at 82 k-points) and 16 s (bands at 202 k-points) on 4 vCPUs (AMD EPYC).", "r²SCAN single point with band energies, 3 runs (6 atoms, 450 k-points): from 8 s (bands at 320 k-points) to 9 s (bands at 523 k-points) on 16 vCPUs (AMD EPYC), summing to 25 s.", "BoltzTraP2, band interpolation and Boltzmann transport, 3 runs (6 atoms, 4 bands): from 8 s (523 irreducible k-points) to 10 s (202 irreducible k-points) on 4 vCPUs (AMD EPYC), summing to 27 s.", "Together these used 10 vCPU-minutes."]}}